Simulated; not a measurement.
{"formula": "CrCl3", "space_group": "C2/m", "property": "a U for most anions' p and metals' d shells, and the gap", "method": {"name": "ACBN0, starting from the crystal as relaxed in r²SCAN+U+rVV10 (U = 1 eV on Cr)", "program": "Octopus 16.4; Quantum ESPRESSO 7.5", "run_in": "PBEsol+U by ACBN0", "as_run": ["Octopus calculated a U, less its J, for each shell below, from its own orbitals and occupations by ACBN0, self-consistently in PBEsol, starting from the ground state's magnetic order, without spin–orbit coupling and with no atom moved."], "by_quantity": ["band gap: PBEsol with ACBN0's U's"], "in_general": "ACBN0 gives most anions' p shells and most metals' filled or filling d shells a U, from their Hartree–Fock energy, self-consistently in PBEsol without spin–orbit coupling. Its orbitals aren't orthogonalised, which can change gaps by 1 eV. A magnet starts from its ground state's order, and its orbitals' states aren't searched. On 67 crystals, four magnetic, our tests missed measured gaps by 0.5 eV on average, and by up to 2.4. Octopus calculates the U's and the bands, and Quantum ESPRESSO checks the gap with the same U's. Our own scripts read the gaps from them.", "caveats": ["An early structure has it in P3₂12. This is the accepted one at room temperature, in C2/m."]}, "notes": ["Octopus calculated a U, less its J, for each shell below, from its own orbitals and occupations by ACBN0, self-consistently in PBEsol, starting from the ground state's magnetic order, without spin–orbit coupling and with no atom moved.", "The band edges were sought on the k-mesh, and at the ground state's own edges and nearest valleys."], "structure": {"cell": {"a": 5.976, "b": 10.345, "c": 6.086, "beta": 108.55}, "sites": [["Cr", "4g", 0, 0.1666, 0], ["Cl", "4i", 0.2211, 0, 0.2331], ["Cl", "8j", 0.251, 0.3236, 0.2307]], "relaxed_in": "r²SCAN+U+rVV10 (U = 1 eV on Cr)", "starting_structure": "a calculated one from the Materials Project"}, "values": {"band_gap_by_ACBN0_in_eV": 1.98, "mean_U_of_the_most_electronegative_anion's_p_shell_by_ACBN0_in_eV": 6.0}, "notes_on_the_results": {"notes": ["Hubbard U: Cr 3d 1.52, Cl1 3p 6.00 and Cl2 3p 6.04 eV. No other shell gets one. A state counts towards a U by its share on that shell, so the U is smaller, often by half, where the shell's band mixes with another.", "Band gap: those U's give 1.98 eV (Quantum ESPRESSO, which checks it, gives 1.97 eV). In plain PBEsol, on the same structure, the gap is 1.47 eV.", "Moments in those shells, with the ground state's in atomic spheres after them: Cr 3d 2.84 (2.74) μB."]}, "run_times": {"this_calculation": ["Octopus, PBEsol ACBN0 self-consistent DFT+U ground state with a second run without U (8 atoms, 4×4×4 k-mesh, 36×36×36 real-space grid, spin-polarised): 45 min on 32 vCPUs (Intel Xeon)."]}}